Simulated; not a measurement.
{"formula": "ZrNiRuIn", "space_group": "F-43m", "property": "plasma frequency and Fermi velocity", "method": {"name": "r²SCAN", "program": "The DFT code and BoltzTraP2 26.3.1", "known_error": "In our tests on 28 metals, its plasma frequencies missed the measured ones by 13% in the median and were mostly too high, most of all in the magnets Fe and FeSn, at 1.7 and 2.6 times the measured."}, "notes": ["BoltzTraP2 interpolated the bands from 120 irreducible k-points. The sums over the Fermi surface are at 300 K, without spin–orbit coupling. The plasma frequency is Drude's, unscreened. All electrons are taken to have one mean free path λ, which isn't calculated. Correlations that make electrons heavier are left out.", "These are the figures of the magnetic order that is given, and can change much with that order."], "caution": "The crystal's structure or ground state is in some doubt; see the notes after the results.", "values": {"plasma_frequency_eV": 3.66, "rms_fermi_velocity_1e5_m_per_s": 3.67, "resistivity_times_mean_free_path_1e-16_ohm_m2": 15.0, "spin_polarisation_of_current_percent": 52}, "structure": {"cell": {"a": 6.389}, "sites": [["Zr", "4a", 0, 0, 0], ["Ni", "4c", 0.25, 0.25, 0.25], ["Ru", "4d", 0.75, 0.75, 0.75], ["In", "4b", 0.5, 0.5, 0.5]], "relaxed_in": "r²SCAN", "starting_structure": "a calculated one from the Open Quantum Materials Database"}, "ground_state": {"method": "r²SCAN", "program": "dft", "energy_above_hull_meV_per_atom": 80, "magnetic_order": "ferromagnetic", "kind_of_order_is_decided_in_this_method": false}, "notes_on_the_results": {"notes": ["The mean plasma frequency is 3.19 eV for the majority spin and 1.79 eV for the minority spin, which add in squares. In these sums the two spins have 0.31 and 0.31 states per eV and atom, with root-mean-square velocities of 4.55 and 2.52 × 10⁵ m/s. With one relaxation time, the current's spin polarisation is 52%, in favour of the majority spin.", "The remaining notes are on the crystal's structure and ground state.", "The magnetic order is undecided, since the lowest states are too close to rank with confidence. DFT often gives a metal weak moments that the real one lacks, so this one's may not be real."]}, "run_times": {"this_property": ["r²SCAN single point with band energies, 2 runs (4 atoms, 3,456 k-points, spin-polarised): 34 s (bands at 47 k-points) and 40 s (bands at 120 k-points) on 4 vCPUs (Intel Xeon).", "r²SCAN single point with band energies (4 atoms, 3,456 k-points, bands at 320 k-points, spin-polarised): 24 s on 16 vCPUs (Intel Xeon).", "BoltzTraP2, band interpolation and Boltzmann transport, 2 runs (4 atoms, 8 bands): 6 s (47 irreducible k-points) and 6 s (120 irreducible k-points) on 4 vCPUs (AMD EPYC).", "Together these used 12 vCPU-minutes."]}}